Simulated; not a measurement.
{"formula": "SeO2", "space_group": "P4_2/mbc", "property": "surface energy and band edges", "of": {"face": "(1 1 0)", "termination": "half a plane of O, with half a plane of Se at 1.34 Å, half a plane of O at 2.26 Å, half a plane of Se at 3.19 Å, 2 O at 3.86 Å, half a plane of O at 4.53 Å and Se at 4.77 Å beneath it as cut"}, "method": {"name": "r²SCAN+rVV10 on a slab, with HSE06 for the band edges that are marked so", "program": "dft", "known_error": "In our tests on ten faces, ionisation energies were on average 0.4 eV off in HSE06 and 0.8 in r²SCAN, and up to 1.1 and 1.7 too low (MgO), and seven faces' affinities 0.3 and 0.4 eV off on average, and up to 0.9 and 1.2; the surface energy is untested."}, "notes": ["The band edges are the crystal's own, and leave out the face's states in the gap.", "Layers, chains or molecules can stay where the learned potential left them, with forces under the limit, so the outer atoms' moves are unsure.", "The cut isn't flat, but goes round some atoms.", "The cut breaks no bond between nearest neighbours.", "The slab is bare and stoichiometric. A learned potential (PET-OMat) chose its cut and starting positions, from which r²SCAN+rVV10 relaxed it, with its middle held. A reconstruction may have been missed.", "The remaining notes are on the crystal's structure and ground state.", "The gap in r²SCAN+rVV10 is typically 20 to 30% too narrow, by our tests."], "structure": {"cell": {"a": 8.283, "c": 5.065}, "sites": [["Se", "8h", 0.1352, 0.207, 0], ["O", "8g", 0.3622, 0.8622, 0.25], ["O", "8h", 0.0586, 0.8278, 0]], "relaxed_in": "r²SCAN+rVV10", "starting_structure": "a calculated one from the Materials Project", "slab": {"atoms": 72, "thickness_A": 17.6, "surface_cell": {"a": 5.06, "b": 11.71, "gamma": 90.0}}}, "values": {"surface_energy_J_per_m2": 0.53, "ionisation_energy_eV": 8.49, "electron_affinity_eV": 4.46, "ionisation_energy_hse06_eV": 9.23, "electron_affinity_hse06_eV": 4.16, "gap_at_face_eV": 3.81, "filled_surface_states_above_valence_top_eV": 0.22, "tensile_surface_stress_averaged_over_directions_N_per_m": -0.2, "outer_atoms_move_out_from_slab_middle_A": {"O": 0.1}}, "ground_state": {"method": "r²SCAN+rVV10", "program": "dft", "energy_above_hull_meV_per_atom": 0, "magnetic_order": "none"}, "notes_on_the_results": {"notes": ["Another cut of this face gives 0.5 J/m².", "The remaining notes are on the crystal's structure and ground state.", "The crystal's relaxation began in space group Pbam with 24 atoms in the primitive cell, and ended within 0.03 Å of the higher symmetry of space group P4_2/mbc."]}, "run_times": {"this_property": ["The learned potential PET-OMat, first guess at the structure, which DFT may not use (24 atoms): 9 s on 4 vCPUs (Intel Xeon).", "The learned potential PET-OMat, screening and relaxations of candidate slabs, 4 runs: from 2.8 min (at most 128 atoms, 1 face) to 13 min (at most 128 atoms, 13 faces) on 16 vCPUs, summing to 26 min.", "r²SCAN+rVV10 relaxation in a fixed cell, 8 runs (cell with vacuum): from 1.9 min (72 atoms, 8 k-points, 4 steps) to 28 min (144 atoms, 4 k-points, 6 steps) on 16 vCPUs, summing to 60 min.", "r²SCAN+rVV10 single point, 12 runs (cell with vacuum): from 15 s (48 atoms, 6 k-points) to 5.0 min (144 atoms, 6 k-points) on 16 vCPUs, summing to 15 min.", "r²SCAN+rVV10 single point, 3 runs (24 atoms): from 12 s (40 k-points) to 26 s (36 k-points) on 4 vCPUs (AMD EPYC), summing to 59 s.", "r²SCAN+rVV10 single point with band energies, 4 runs (cell with vacuum): from 93 s (72 atoms, 12 k-points, bands at 22 k-points) to 13 min (144 atoms, 6 k-points, bands at 14 k-points) on 16 vCPUs, summing to 24 min.", "r²SCAN+rVV10 single point with band energies, 2 runs (24 atoms, bands at 1 k-point): 10 s (16 k-points) and 12 s (36 k-points) on 4 vCPUs (AMD EPYC).", "HSE06 single point with band energies (24 atoms, 16 k-points, bands at 1 k-point): 48 s on 16 vCPUs (AMD EPYC).", "HSE06 single point (96 atoms, 2 k-points, cell with vacuum): 38 min on 32 vCPUs (AMD EPYC).", "HSE06 single point, 3 runs (48 atoms, 6 k-points, cell with vacuum): 9.4 to 22 min each on 16 vCPUs (AMD EPYC), summing to 49 min.", "Together these used 67 vCPU-hours.", "These runs were for 4 cuts of its faces together."]}}